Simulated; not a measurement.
{"formula": "Cs3Zr7BCl20", "space_group": "R-3c", "property": "orbital make-up of the electronic states", "method": {"name": "r²SCAN+rVV10, with Löwdin's projections of the states", "program": "our DFT code", "known_error": "In our tests on 61 crystals, our DFT code and VASP agreed within 0.05 eV on a centre and 1 point on a share nine times in ten, but another choice of orbitals often changes a share by 10 to 60% of itself, and typically moves a centre by 0.1 eV, or by 0.3 for an early metal's d and 0.7 for a metal's p."}, "notes": ["Our DFT code projects the states on free atoms' orbitals, made orthogonal by Löwdin's method, and our own script averages over energy, so counts and shares are approximate.", "A shell's centre is the mean energy of the middle 80% of its filled states, over all its element's atoms, and its marks are the means around their 10% and 90% points. Its count includes its share of the bonds, so a formally empty shell has one too.", "Energies are from the valence-band top, and states are counted down to −17 eV. A shell may have gaps between its marks, so its centre is a mean and needn't be a level. Weight in a distant band can pull a mark far out, and the centre too.", "The shares of the highest filled and the lowest empty state are means over any states that are degenerate with them. Those within 0.3 eV can differ, since a flatter band nearby can outweigh that state.", "The rest of the states lies in shells that aren't named, such as most elements' outer s, or in no orbital, as between the atoms. Most metals' empty p shells aren't projected on, so their neighbours' counts and shares take in part of that weight.", "The empty d shell of Cs isn't projected on, so the other atoms' shares take in part of that weight.", "These states are calculated without spin–orbit coupling, which would split Cs 5p.", "The remaining notes are on the crystal's structure and ground state.", "The gap of a halide in r²SCAN+rVV10 is typically 25 to 35% too narrow, by our tests."], "structure": {"cell": {"a": 12.672, "c": 34.634}, "sites": [["Cs", "18d", 0.5, 0, 0], ["Zr", "6a", 0, 0, 0.25], ["Zr", "36f", 0.0061, 0.1512, 0.0386], ["B", "6b", 0, 0, 0], ["Cl", "12c", 0, 0, 0.179], ["Cl", "18e", 0.1871, 0, 0.25], ["Cl", "18e", 0.6535, 0, 0.25], ["Cl", "36f", 0.006, 0.1655, 0.9152], ["Cl", "36f", 0.0056, 0.4941, 0.1664]], "relaxed_in": "r²SCAN+rVV10", "starting_structure": "a measured one from the Crystallography Open Database"}, "values": {"filled_shells": {"Cs 5p": {"electrons_per_atom": 6.0, "centre_eV": -8.52, "lower_mark_eV": -8.6, "upper_mark_eV": -7.9}, "Zr 4d": {"electrons_per_atom": 2.7, "centre_eV": null, "lower_mark_eV": null, "upper_mark_eV": -0.1}, "B 2p": {"electrons_per_atom": 2.5, "centre_eV": -1.98, "lower_mark_eV": -3.5, "upper_mark_eV": -1.8}, "Cl 3p": {"electrons_per_atom": 5.4, "centre_eV": -4.34, "lower_mark_eV": -5.6, "upper_mark_eV": -3.2}}, "shares_within_0.3_eV_of_the_valence_band_top_percent": {"Zr 4d": 88, "Cl 3p": 9, "the rest": 3}, "shares_within_0.3_eV_of_the_conduction_band_bottom_percent": {"Zr 4d": 75, "Cl 3p": 19, "the rest": 6}, "shares_of_the_highest_filled_state_percent": {"Zr 4d": 86, "Cl 3p": 11, "the rest": 3}, "shares_of_the_lowest_empty_state_percent": {"Zr 4d": 74, "Cl 3p": 18, "the rest": 8}}, "ground_state": {"method": "r²SCAN+rVV10", "program": "our DFT code", "energy_above_hull_meV_per_atom": 1, "magnetic_order": "none"}, "notes_on_the_results": {"notes": ["Part of Zr 4d lies far down, among the s bands, which pull its lower mark down to −9.8 eV, and can pull its centre too, which comes out at −3.35 eV, so neither is given as a value.", "The highest energy at which Cs 5p holds most of the states is −8.37 eV, and the next band begins 1.40 eV above that."]}, "run_times": {"this_property": ["Our DFT code, r²SCAN+rVV10 single point with density of states (62 atoms, 3×3×3 k-mesh, 6×6×6 k-mesh for the density of states): 3.4 min on 16 vCPUs (AMD EPYC)."]}}